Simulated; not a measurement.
{"property": "how strain changes a hop's barrier", "host": "orthorhombic Si2N2O", "formula": "Si2N2O", "defect": "an interstitial Ni", "symbol": "Ni_i", "method": "Plane-wave PAW DFT, in a supercell of 160 sites with one k-point away from Γ, Gaussian smearing of 0.01 eV and no symmetry, at 0 K and without vibrations, dispersion or spin–orbit coupling. The starts are the lowest form and the highest saddle of the lowest path for long-range travel that a search with elastic bands had found in r²SCAN, without strain and with an older build. r²SCAN relaxed the atoms to 0.005 eV/Å without strain, and to 0.01 at each strain of the series. The saddle, to twice those forces, came from a minimum-mode search that tested its curvature and order once but not its ends, and was mostly followed by relaxations across that mode and our own Newton steps along it. HSE06, PBEsol and DD-r²SCAN each moved the atoms again, without strain. Each method has its own lattice and elastic constants, and its cutoff's middle is 570 eV in r²SCAN, 510 eV in HSE06, 510 eV in PBEsol and 570 eV in DD-r²SCAN. DD-r²SCAN is a dielectric-dependent global hybrid on r²SCAN, whose 31.1% of exact exchange is the inverse of r²SCAN's optical permittivity. Each relaxed cell was searched for lower electronic states. A strained one starts from the unstrained structure and magnetic order, so another form may come lower under strain. Dipoles come from the stress less the perfect supercell's, averaged over the defect's own symmetry.", "known_error": "This kind missed its check against measurements. The main methods missed five measured migration volumes, all small, by 93% of their mean size on average. Only one was in a host with a gap, germanium, where r²SCAN has the right sign but over twice the size. No saddle's anisotropy was checked. A migration volume can depend on the supercell's size, mostly in oxides and Ge. In r²SCAN a larger supercell changed 13 of 77 migration volumes by over 10% and 0.5 Å³, with a median of 19% among those. Ten of them were among the 32 in oxides, and two among the five in Ge.", "definitions": "Strain and stress are positive in tension. The conventional cell's a lies along x and its b in the plane of x and y, and tensors are listed as xx, yy, zz, yz, xz and xy. The elastic dipole is minus the formation energy's slope in the strain, with the atoms' chemical potentials fixed. The relaxation volume is that energy's slope in the pressure, where 1 Å³ is 6.24 meV/GPa. It's the crystal's change of volume at a fixed number of sites. An atom's listed neighbours are only its nearest, and may leave out bonds that are over about a tenth longer. The barrier is the saddle's energy over the lowest form's, which needn't lie beside it, and leaves out the defect's formation. The migration dipole is the saddle's less the mean over the lowest form's orientations, and a positive migration volume means that pressure raises the barrier. Under biaxial strain the crystal is a film on the named plane with a free face, and under uniaxial stress a bar along the named direction with free sides, both by linear elasticity.", "notes": ["Another saddle on the path lay within 0.15 eV of this one, and could become the highest under strain.", "Another form lay within 0.15 eV of the lowest, and could fall below it under strain.", "This charge needn't be the stable one at a given Fermi level.", "Without strain, one such path runs only along one line, or any equivalent one, and the search found none as low that spreads further.", "PBEsol has no value for the lowest form, since an atom moved 0.44 Å from r²SCAN's structure.", "At a biaxial strain of -2% in r²SCAN, the saddle may have changed its form, as an atom moved 0.41 Å."], "host_crystal": {"space_group": "Cmc2_1", "a_b_c_Å": {"r²SCAN": [8.885, 5.501, 4.856], "HSE06": [8.887, 5.506, 4.857], "PBEsol": [8.92, 5.517, 4.864], "DD-r²SCAN": [8.832, 5.474, 4.829]}, "volume_per_atom_Å3": {"r²SCAN": 11.87, "HSE06": 11.88, "PBEsol": 11.97, "DD-r²SCAN": 11.67}, "bulk_modulus_GPa": {"r²SCAN": 134, "HSE06": 143, "PBEsol": 123, "DD-r²SCAN": 147}, "elastic_constants_in_r²SCAN_GPa": {"C11": 322, "C12": 78, "C13": 51, "C22": 245, "C23": 31, "C33": 338, "C44": 144, "C55": 64, "C66": 79}, "band_gap_eV": {"r²SCAN": 5.63, "HSE06": 6.59, "PBEsol": 4.95, "DD-r²SCAN": 8.2}, "gap_under_pressure_meV_per_GPa": {"r²SCAN": 66.4, "HSE06": 57.8, "PBEsol": 64.8, "DD-r²SCAN": 63.2}}, "lowest_form": {"charge": 0, "net_spin_μB": 0, "structure_in_r²SCAN": {"point_group_within_0.1_Å": "1", "in_words": "One Ni lies between the sites, with 1 N at 1.95 Å, 1 O at 1.95 Å and 2 Si at 2.38 to 2.39 Å.", "nearest_atoms_Å": ["Ni 0.00 0.00 0.00", "O 0.42 -0.04 1.91", "N -1.50 0.54 -1.12", "Si -1.11 2.08 -0.30", "Si -1.21 0.41 2.02"]}, "Bader_charges_and_volumes_in_r²SCAN": "Ni +0.11 e and 14.4 Å³; the perfect host's N -2.41 e and 17.5 Å³; the perfect host's O -1.70 e and 17.9 Å³; the perfect host's Si +3.26 e and 3.0 Å³", "elastic_dipole_eV": {"r²SCAN": [0.1, -1.7, 0.2, 0.7, 0.0, 1.0], "HSE06": [0.5, -1.3, -0.1, 0.7, -0.1, 0.9], "DD-r²SCAN": [0.7, -1.6, 0.0, 0.7, 0.1, 1.1]}, "relaxation_volume_Å3": {"r²SCAN": -0.7, "HSE06": -0.5, "DD-r²SCAN": -0.6}}, "saddle": {"charge": 0, "net_spin_μB": 0, "structure_in_r²SCAN": {"point_group_within_0.1_Å": "1", "in_words": "One Ni lies between the sites, with 2 O at 2.14 to 2.23 Å, 2 N at 2.17 to 2.24 Å, 1 Si at 2.29 Å and 1 Si at 2.48 Å.", "nearest_atoms_Å": ["Ni 0.00 0.00 0.00", "O -0.67 -1.89 0.76", "N 1.89 -1.03 0.26", "O -0.68 1.28 -1.69", "N 1.30 1.80 0.28", "Si 0.93 1.54 -1.41", "Si 2.19 0.52 1.03"]}, "Bader_charges_and_volumes_in_r²SCAN": "Ni +0.15 e and 15.9 Å³", "elastic_dipole_eV": {"r²SCAN": [1.9, 1.8, 4.5, 1.2, -0.6, -0.8], "HSE06": [2.1, 1.6, 4.0, 1.1, -0.4, -0.8], "PBEsol": [1.3, 0.6, 3.9, 1.3, -1.1, -0.1], "DD-r²SCAN": [2.1, 1.0, 3.5, 1.0, -0.1, -1.2]}, "relaxation_volume_Å3": {"r²SCAN": 3.2, "HSE06": 2.8, "PBEsol": 2.4, "DD-r²SCAN": 2.3}}, "hop": {"largest_moves_between_its_ends": "Ni by (0.0, -0.5, -1.1) Å", "barrier_eV": {"r²SCAN": 0.67, "HSE06": 0.61, "DD-r²SCAN": 0.56}, "migration_dipole_eV": {"r²SCAN": [1.8, 3.5, 4.3, 1.2, -0.6, -0.8], "HSE06": [1.6, 2.8, 4.0, 1.1, -0.4, -0.8], "DD-r²SCAN": [1.4, 2.6, 3.5, 1.0, -0.1, -1.2]}, "migration_volume_Å3": {"r²SCAN": 4.0, "HSE06": 3.2, "DD-r²SCAN": 2.8}, "slopes_of_the_barrier": {"meV_per_%_of_biaxial_strain": {"(0 0 1)": {"r²SCAN": -42, "HSE06": -32, "DD-r²SCAN": -31}}, "meV_per_%_of_strain_under_uniaxial_stress": {"[1 0 0]": {"r²SCAN": -2, "HSE06": -1, "DD-r²SCAN": -1}}}, "classical_rates_with_an_assumed_prefactor_of_1e13_per_s": {"at_400_°C": {"log10_of_hops_per_s": {"r²SCAN": 8.0, "HSE06": 8.4, "DD-r²SCAN": 8.8}, "factor_at_1_GPa_of_pressure": {"r²SCAN": 0.65, "HSE06": 0.71, "DD-r²SCAN": 0.74}, "range_of_the_methods_in_decades": 0.8}}}, "agreement_of_the_methods": "Each of the defect's volumes and slopes has 3 to 4 methods. Of the 4 that aren't close to zero, they agree on every sign, and their range is a median 28% of the largest size.", "series_in_r²SCAN": {"hydrostatic_pressure": {"volume_change_%": [-1.5, 0.0, 1.5], "pressure_GPa": [1.95, 0.0, -2.08], "lowest_form": {"change_in_formation_energy_meV": [-12, 0, 6], "mean_distance_from_Ni_to_its_1_nearest_N_Å": [1.95, 1.95, 1.952]}, "saddle": {"change_in_formation_energy_meV": [43, 0, -39], "mean_distance_from_Ni_to_its_2_nearest_O_Å": [2.139, 2.187, 2.236]}, "barrier_eV": [0.722, 0.667, 0.623]}, "biaxial_strain_on_(0 0 1)": {"strain_%": [-2.0, -1.0, 0.0, 1.0, 2.0], "stress_GPa": [-6.44, -3.37, 0.0, 3.68, 7.53], "volume_change_per_unit_strain": 1.76, "lowest_form": {"change_in_formation_energy_meV": [-88, -32, 0, 0, -35], "mean_distance_from_Ni_to_its_1_nearest_N_Å": [1.955, 1.95, 1.95, 1.952, 1.954]}, "saddle": {"change_in_formation_energy_meV": [52, 29, 0, -25, -55], "mean_distance_from_Ni_to_its_2_nearest_O_Å": [2.052, 2.132, 2.187, 2.248, 2.316]}, "barrier_eV": [0.808, 0.727, 0.667, 0.642, 0.647]}, "uniaxial_stress_along_[1 0 0]": {"strain_%": [-1.0, 0.0, 1.0], "stress_GPa": [-2.91, 0.0, 2.94], "volume_change_per_unit_strain": 0.57, "lowest_form": {"change_in_formation_energy_meV": [1, 0, -11], "mean_distance_from_Ni_to_its_1_nearest_N_Å": [1.947, 1.95, 1.952]}, "saddle": {"change_in_formation_energy_meV": [2, 0, -13], "mean_distance_from_Ni_to_its_2_nearest_O_Å": [2.18, 2.187, 2.191]}, "barrier_eV": [0.669, 0.667, 0.665]}}, "run_times": ["r²SCAN relaxation and search for lower states of the perfect supercell, in the DFT code (160 atoms): 101 s on 8 vCPUs (AMD EPYC).", "r²SCAN relaxation and search for lower states, in the DFT code (161 atoms): 318 s on 8 vCPUs (AMD EPYC).", "r²SCAN relaxations and searches for lower states under strain of the perfect supercell, in the DFT code, 3 runs (160 atoms): 156 to 574 s each on 8 vCPUs (AMD EPYC).", "r²SCAN relaxations and searches for lower states under strain, in the DFT code (161 atoms): 2,828 s on 8 vCPUs (AMD EPYC 9755).", "r²SCAN saddle search and search for lower states, in the DFT code (161 atoms): 1,883 s on 8 vCPUs (Intel Xeon).", "r²SCAN saddle searches and searches for lower states under strain, in the DFT code (161 atoms): 3,350 s on 8 vCPUs (AMD EPYC 9755).", "HSE06 relaxation and search for lower states of the perfect supercell, in the DFT code (160 atoms): 24 s on one H200.", "HSE06 relaxation and search for lower states, in the DFT code (161 atoms): 35 s on one H100.", "HSE06 saddle search and search for lower states, in the DFT code (161 atoms): 41 s on one H100.", "PBEsol relaxation and search for lower states of the perfect supercell, in the DFT code (160 atoms): 53 s on 8 vCPUs (AMD EPYC).", "PBEsol relaxation and search for lower states, in the DFT code (161 atoms): 133 s on 8 vCPUs (AMD EPYC 9755).", "PBEsol saddle search and search for lower states, in the DFT code (161 atoms): 110 s on 8 vCPUs (AMD EPYC 9755).", "DD-r²SCAN relaxation and search for lower states of the perfect supercell, in the DFT code (160 atoms): 47 s on one H200.", "DD-r²SCAN relaxation and search for lower states, in the DFT code (161 atoms): 65 s on one H100.", "DD-r²SCAN saddle search and search for lower states, in the DFT code (161 atoms): 77 s on one H100."]}